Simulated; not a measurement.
{"material": "amorphous SiO₂/largely crystalline HfO₂ with an oxide layer of 75% Sn and 25% La", "family": "dipole layers between amorphous silica and largely crystalline hafnia", "design": {"dopant": "Sn", "codopant": "La", "share": 25}, "added_cations_1e14_per_cm2": {"La": 1.81, "Sn": 5.44}, "method": "Learned potentials made this structure. NEP89 quenched the two films, and PET-MAD relaxed them, and then, with every mass set to 25 u, melted the middle of the stack at 5000 K, held it at 3200 K for 4.5 ps, cooled it to 1400 K in 9 ps and then to 100 K, and relaxed it. r²SCAN at 500 eV (PAW, Γ point, dipole correction) then relaxed it for up to 12 steps, towards 0.12 eV/Å. Atoms tagged 0 stayed where the potentials put them, and those tagged 2 moved as one body. The undoped stacks' and crystalline oxides' values were calculated beforehand in the DFT code, with the same PAW files. A threshold shift is the vacuum step of a blank, which is the same stack with a layer of HfO₂, less this stack's.", "check_against_measurements": "This method missed its check: for six elements, differences between mean shifts were 0.32 V off, where 0.25 was allowed and predicting no change gives 0.44. That supports a large change's direction, and not its size. The other quantities are unchecked. No measured shift was compared for Sn.", "limits": "There is no silicon channel, gate metal or fixed charge, and the layer was put at the interface by hand. The potentials have no explicit long-range electrostatics. PET-MAD's energies favour large dipoles more than r²SCAN's do, so it probably exaggerates differences between layers. The slab's free faces can set its gap. The melt's height is fixed by an assumed volume for each oxide, which the added thickness mostly repeats.", "note": "This is one small glass. Its step scatters from glass to glass by 0.6 to 1.2 V, depending on the layer, so only the mean of many is a prediction. A state's shares are as the DFT code divides it among the atoms, and another division would give other shares.", "zero_of_the_shifts": "The blank only adds HfO₂ to HfO₂, which should shift nothing, yet its vacuum step lies 0.26 ± 0.05 V from that of the stack with no layer, for an unknown cause. So the zero of these shifts is unsure by about that much, and those from the blank were mostly more negative than the measured ones. This layer's mean shift is negative from the blank and positive from the stack with no layer, so the calculation doesn't show which way it moves a threshold.", "threshold_shift_of_all_cells_V": {"mean": -0.218, "standard_error": 0.074, "cells": 124, "mean_from_the_stack_with_no_layer": 0.048}, "r2SCAN": {"vacuum_step_hafnia_less_silica_eV": -1.458, "slab_gap_eV": 3.159, "highest_filled_state_shares": {"Si": 0.0, "O": 0.93, "Hf": 0.01, "Sn": 0.02, "La": 0.04}, "lowest_empty_state_shares": {"Si": 0.05, "O": 0.57, "Hf": 0.02, "Sn": 0.35, "La": 0.02}, "threshold_shift_V": -0.517, "largest_force_left_eV_per_angstrom": 0.105, "dopants": {"La": {"effective_coordination_number": 5.62, "oxygen_bond_angstrom": 2.456, "share_of_its_oxygens_on_Si": 0.43, "share_of_its_oxygens_on_Hf": 0.5}, "Sn": {"effective_coordination_number": 4.68, "oxygen_bond_angstrom": 2.018, "share_of_its_oxygens_on_Si": 0.58, "share_of_its_oxygens_on_Hf": 0.29}}, "Si_O_Si_bridges": 40, "oxygens_on_one_Si": 16, "O_O_bonds": 0}, "structure_from_the_learned_potentials": {"cell_angstrom": [10.5, 10.5, 29.0], "elements": "Si Si O O O Si O Si Si O O Si O O Si O O O O O O Si O O Si Si Si Si O O O Si O O O O Si O Si O O O O O Si O O O Si O O Si O Si O O Si O O O Si O Si O O O O O Si O Si O O O O Hf O Hf O Hf O O Hf O Hf Hf O O Hf O O O Hf O Hf O Hf O O O Hf O Hf O Hf Hf O Hf O O O O O O O O O O O O Hf O O O O Hf Hf O O Hf O O O Hf Hf Hf O Hf O O Hf O O O O O Sn O O O O La O O Sn O O O Sn O Sn O Sn O O La Sn", "tags": "01101100010001111011011010111101100111011111110010010011101000001100010021211111222212222112121221111122111221211121212122121212122221222111221111111111111111111111111", "positions_angstrom": [[5.265, 9.789, 6.061], [7.54, 5.75, 9.068], [2.348, 3.97, 13.573], [4.364, 3.748, 6.466], [8.517, 5.136, 10.192], [3.008, 9.522, 13.074], [2.082, 4.79, 7.117], [4.171, 7.804, 8.074], [0.012, 1.104, 6.788], [1.203, 1.323, 11.865], [4.382, 6.175, 7.794], [0.307, 8.926, 5.796], [2.952, 1.602, 7.271], [9.12, 0.232, 10.139], [8.856, 9.288, 10.77], [9.046, 8.125, 16.594], [7.821, 6.967, 12.405], [5.263, 8.869, 7.439], [9.855, 2.763, 10.327], [9.26, 2.005, 19.651], [6.665, 4.502, 8.587], [3.784, 7.244, 11.242], [1.804, 2.944, 8.982], [0.81, 10.486, 5.9], [1.238, 3.501, 14.682], [8.231, 9.89, 6.033], [3.414, 4.277, 12.37], [6.728, 7.526, 11.314], [4.972, 1.179, 15.531], [3.281, 2.943, 11.433], [0.596, 0.721, 8.286], [7.979, 6.846, 16.61], [4.161, 9.458, 14.213], [3.448, 6.298, 5.425], [4.139, 8.991, 5.135], [7.255, 9.028, 10.981], [2.711, 1.424, 11.372], [5.799, 3.807, 10.888], [2.056, 1.378, 8.604], [2.824, 8.283, 12.048], [9.359, 8.213, 9.643], [9.565, 9.22, 12.271], [6.611, 6.775, 9.891], [8.906, 5.555, 16.892], [9.929, 4.348, 10.165], [9.238, 2.618, 16.592], [1.498, 8.148, 5.005], [10.365, 4.466, 8.593], [8.778, 1.676, 10.79], [6.758, 9.815, 5.375], [2.825, 8.132, 7.216], [6.288, 3.166, 9.472], [8.307, 6.558, 7.886], [2.994, 7.885, 5.608], [3.879, 7.787, 9.689], [2.836, 0.767, 9.87], [6.18, 3.567, 12.481], [8.932, 0.849, 6.425], [0.058, 4.974, 11.544], [9.318, 9.075, 5.107], [3.603, 5.219, 6.686], [0.397, 2.699, 6.678], [4.455, 2.186, 7.073], [5.073, 0.924, 6.236], [7.603, 4.208, 12.926], [6.114, 1.982, 12.766], [5.297, 2.321, 8.472], [10.45, 8.149, 7.215], [1.056, 3.74, 7.786], [5.244, 7.472, 11.926], [9.045, 8.014, 8.044], [8.076, 9.159, 7.466], [2.045, 5.686, 23.935], [10.476, 4.495, 14.494], [9.04, 5.686, 23.931], [8.98, 8.637, 18.607], [9.798, 6.986, 14.059], [3.796, 5.941, 19.885], [7.153, 7.3, 18.03], [7.423, 0.897, 19.807], [9.033, 2.876, 23.991], [2.039, 0.435, 23.941], [0.291, 1.727, 23.569], [0.295, 0.474, 21.985], [8.842, 3.682, 18.179], [9.047, 9.565, 22.471], [9.045, 0.437, 23.942], [0.29, 3.2, 22.183], [3.792, 6.976, 23.567], [5.56, 1.811, 20.079], [3.918, 7.38, 18.338], [5.542, 8.126, 23.994], [7.293, 5.96, 19.926], [5.538, 0.435, 23.927], [2.232, 8.48, 18.616], [7.3, 0.468, 21.985], [2.043, 4.313, 22.464], [9.004, 4.647, 20.277], [2.082, 4.536, 20.313], [3.79, 2.127, 18.24], [5.541, 3.309, 18.5], [9.626, 10.255, 14.884], [9.038, 4.311, 22.465], [7.278, 5.722, 21.985], [0.288, 5.937, 19.873], [3.822, 0.789, 19.87], [2.005, 1.904, 20.105], [5.535, 4.315, 22.468], [2.045, 2.878, 23.992], [8.962, 7.149, 20.008], [2.042, 8.128, 23.993], [10.092, 10.23, 18.039], [1.975, 9.837, 20.142], [5.421, 9.798, 20.381], [7.297, 8.446, 22.182], [7.212, 2.226, 18.279], [5.537, 5.684, 23.946], [9.126, 9.925, 20.335], [3.78, 0.466, 21.98], [0.347, 4.476, 18.4], [5.543, 9.557, 22.464], [5.535, 2.876, 23.992], [2.088, 7.024, 20.135], [3.793, 8.442, 22.174], [7.094, 4.701, 18.424], [3.787, 1.726, 23.561], [2.047, 3.288, 18.577], [3.789, 3.19, 22.166], [5.409, 4.534, 20.277], [7.291, 6.975, 23.569], [0.295, 8.446, 22.172], [0.297, 5.723, 21.98], [7.285, 3.196, 22.172], [0.304, 0.74, 19.775], [0.295, 6.979, 23.563], [2.044, 9.564, 22.466], [3.796, 5.719, 21.983], [5.542, 8.613, 18.791], [2.088, 3.651, 16.124], [7.237, 9.834, 18.507], [7.288, 1.729, 23.563], [9.047, 8.126, 23.995], [1.135, 1.56, 17.754], [5.394, 3.878, 16.491], [3.277, 5.697, 11.531], [4.859, 4.31, 13.163], [8.324, 8.34, 13.991], [1.622, 9.864, 13.811], [0.838, 1.876, 14.714], [7.423, 2.133, 9.993], [3.566, 4.724, 18.216], [0.66, 6.846, 15.989], [1.845, 8.932, 16.73], [2.842, 6.334, 15.496], [5.583, 0.45, 13.854], [5.61, 7.126, 20.163], [8.921, 1.502, 12.398], [3.634, 0.4, 12.301], [3.82, 4.84, 16.09], [7.067, 9.747, 13.71], [9.238, 5.324, 13.02], [7.2, 7.08, 15.227], [10.176, 0.959, 16.394], [0.374, 7.469, 18.424], [3.941, 9.923, 18.301], [3.05, 0.408, 16.169], [10.479, 0.445, 13.153]]}, "structure_after_r2SCAN": {"cell_angstrom": [10.5, 10.5, 29.0], "elements": "Si Si O O O Si O Si Si O O Si O O Si O O O O O O Si O O Si Si Si Si O O O Si O O O O Si O Si O O O O O Si O O O Si O O Si O Si O O Si O O O Si O Si O O O O O Si O Si O O O O Hf O Hf O Hf O O Hf O Hf Hf O O Hf O O O Hf O Hf O Hf O O O Hf O Hf O Hf Hf O Hf O O O O O O O O O O O O Hf O O O O Hf Hf O O Hf O O O Hf Hf Hf O Hf O O Hf O O O O O Sn O O O O La O O Sn O O O Sn O Sn O Sn O O La Sn", "tags": "01101100010001111011011010111101100111011111110010010011101000001100010021211111222212222112121221111122111221211121212122121212122221222111221111111111111111111111111", "positions_angstrom": [[5.265, 9.789, 6.061], [7.496, 5.777, 9.046], [2.154, 4.04, 13.428], [4.364, 3.748, 6.466], [8.472, 5.182, 10.186], [2.903, 9.508, 13.019], [2.082, 4.79, 7.117], [4.171, 7.804, 8.074], [0.012, 1.104, 6.788], [1.128, 1.286, 11.708], [4.382, 6.175, 7.794], [0.307, 8.926, 5.796], [2.952, 1.602, 7.271], [9.022, 0.273, 10.063], [8.73, 9.332, 10.69], [8.607, 8.272, 16.213], [7.732, 7.049, 12.253], [5.263, 8.869, 7.439], [9.779, 2.791, 10.275], [8.831, 2.186, 19.322], [6.665, 4.502, 8.587], [3.688, 7.257, 11.189], [1.802, 2.942, 8.983], [0.81, 10.486, 5.9], [0.979, 3.602, 14.48], [8.231, 9.89, 6.033], [3.272, 4.308, 12.263], [6.609, 7.583, 11.205], [4.695, 1.223, 15.438], [3.198, 2.935, 11.392], [0.596, 0.721, 8.286], [7.564, 6.944, 16.3], [4.02, 9.437, 14.18], [3.448, 6.298, 5.425], [4.139, 8.991, 5.135], [7.121, 9.084, 10.845], [2.661, 1.411, 11.314], [5.673, 3.864, 10.857], [2.056, 1.378, 8.604], [2.711, 8.282, 11.99], [9.314, 8.23, 9.639], [9.417, 9.274, 12.188], [6.514, 6.804, 9.796], [8.529, 5.704, 16.642], [9.883, 4.373, 10.139], [8.828, 2.758, 16.256], [1.498, 8.148, 5.005], [10.365, 4.466, 8.593], [8.696, 1.712, 10.736], [6.758, 9.815, 5.375], [2.825, 8.132, 7.216], [6.222, 3.206, 9.476], [8.307, 6.558, 7.886], [2.994, 7.885, 5.608], [3.816, 7.829, 9.66], [2.868, 0.748, 9.834], [6.024, 3.629, 12.46], [8.932, 0.849, 6.425], [-0.011, 5.014, 11.512], [9.318, 9.075, 5.107], [3.603, 5.219, 6.686], [0.397, 2.699, 6.678], [4.455, 2.186, 7.073], [5.073, 0.924, 6.236], [7.436, 4.281, 12.895], [5.943, 2.055, 12.765], [5.297, 2.321, 8.472], [10.45, 8.149, 7.215], [1.056, 3.74, 7.786], [5.148, 7.479, 11.865], [9.045, 8.014, 8.044], [8.076, 9.159, 7.466], [1.602, 5.895, 23.591], [10.223, 4.581, 14.311], [8.598, 5.894, 23.588], [8.554, 8.812, 18.271], [9.614, 7.078, 13.9], [3.377, 6.138, 19.549], [6.728, 7.452, 17.683], [6.987, 1.051, 19.465], [8.591, 3.085, 23.647], [1.596, 0.644, 23.597], [-0.151, 1.936, 23.225], [-0.147, 0.682, 21.642], [8.424, 3.845, 17.838], [8.604, 9.774, 22.128], [8.602, 0.646, 23.599], [-0.152, 3.409, 21.839], [3.35, 7.184, 23.224], [5.142, 2.003, 19.755], [3.479, 7.572, 18.022], [5.099, 8.334, 23.651], [6.857, 6.136, 19.582], [5.095, 0.644, 23.584], [1.801, 8.68, 18.343], [6.857, 0.677, 21.641], [1.6, 4.522, 22.12], [8.579, 4.838, 19.926], [1.662, 4.747, 19.965], [3.371, 2.312, 17.938], [5.136, 3.467, 18.188], [9.434, 10.332, 14.684], [8.595, 4.52, 22.122], [6.836, 5.931, 21.641], [-0.15, 6.115, 19.539], [3.386, 1.0, 19.552], [1.58, 2.122, 19.801], [5.093, 4.524, 22.124], [1.602, 3.086, 23.648], [8.514, 7.341, 19.679], [1.6, 8.336, 23.65], [9.694, 10.387, 17.742], [1.534, 10.048, 19.846], [5.02, 10.004, 20.031], [6.854, 8.655, 21.839], [6.799, 2.377, 17.943], [5.095, 5.892, 23.602], [8.671, 10.107, 19.992], [3.338, 0.675, 21.636], [-0.058, 4.654, 18.059], [5.1, 9.766, 22.12], [5.092, 3.084, 23.648], [1.656, 7.218, 19.816], [3.351, 8.651, 21.831], [6.668, 4.859, 18.089], [3.345, 1.935, 23.217], [1.653, 3.493, 18.245], [3.347, 3.399, 21.823], [4.989, 4.738, 19.946], [6.849, 7.184, 23.226], [-0.147, 8.655, 21.829], [-0.146, 5.932, 21.636], [6.842, 3.404, 21.829], [-0.114, 0.951, 19.462], [-0.148, 7.188, 23.219], [1.601, 9.772, 22.122], [3.354, 5.928, 21.64], [5.108, 8.799, 18.455], [1.774, 3.817, 15.929], [6.811, 9.996, 18.144], [6.845, 1.938, 23.22], [8.605, 8.334, 23.651], [0.736, 1.73, 17.485], [5.04, 3.962, 16.162], [3.161, 5.712, 11.41], [4.678, 4.373, 13.112], [8.167, 8.467, 13.937], [1.505, 9.924, 13.695], [0.621, 1.974, 14.516], [7.327, 2.176, 10.023], [3.207, 4.916, 17.884], [0.39, 6.892, 15.793], [1.448, 9.061, 16.452], [2.565, 6.49, 15.145], [5.393, 0.497, 13.807], [5.191, 7.33, 19.823], [8.831, 1.56, 12.336], [3.56, 0.403, 12.283], [3.526, 4.999, 15.755], [6.896, 9.846, 13.567], [9.029, 5.443, 12.843], [6.85, 7.102, 14.883], [9.813, 1.129, 16.131], [-0.065, 7.65, 18.117], [3.484, 10.105, 18.017], [2.666, 0.54, 15.882], [10.373, 0.469, 13.0]]}, "run_times": ["melt and quench of 2 cells with the learned potential PET-MAD, 64 runs (167 atoms): 2,199 to 6,487 s each on 4 vCPUs (AMD EPYC, Intel Xeon).", "r²SCAN relaxation, 127 runs (167 atoms): 126 to 1,233 s each on 16 vCPUs (AMD EPYC, Intel Xeon).", "HSE06 single point, 4 runs (167 atoms): 661 to 1,401 s each on 16 vCPUs (AMD EPYC, Intel Xeon)."]}